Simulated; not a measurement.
{"formula": "TiPd", "space_group": "Pmma", "property": "relaxed structure and ground state", "method": {"name": "rVV10", "program": "VASP 6.6.1", "in_general": "The crystal is relaxed with density functional theory in VASP, a plane-wave PAW code, using rVV10, a nonlocal van der Waals functional, with spin. DFT starts from a learned potential's guess (PET-MAD or PET-OMat) where that lies near the starting structure, and from the starting structure too where the guess goes far. A few collinear magnetic orders are tried wherever a moment survives, and the relaxation keeps the starting symmetry unless such an order lowers it. All this is at 0 K, for perfectly ordered crystals, without zero-point energy, spin–orbit coupling or a Hubbard U. VASP gives the energies, forces and stresses, and our own optimiser moves the atoms and the cell, with the stress corrected for the finite cutoff."}, "values": {"volume_Å3_per_atom": 15.99, "density_g_per_cm3": 8.01, "formation_energy_eV_per_atom": -0.511, "band_gap_eV": 0.0, "magnetic_order": "none"}, "structure": {"cell": {"a": 4.62, "b": 2.818, "c": 4.912}, "sites": [["Ti", "2e", 0.25, 0, 0.2021], ["Pd", "2f", 0.25, 0.5, 0.6899]], "relaxed_in": "rVV10", "starting_structure": "a calculated one from the Materials Project", "before_relaxation": {"space_group": "Pmma", "cell": {"a": 4.57, "b": 2.775, "c": 4.876}, "sites": [["Ti", "2e", 0.25, 0, 0.2025], ["Pd", "2f", 0.25, 0.5, 0.6866]]}}, "notes_on_the_results": {"notes": ["Relaxed TiPd: space group Pmma, 4 atoms in the primitive cell, 15.99 Å³ per atom, 8.01 g/cm³", "Neighbours: Ti has 8 Pd (4 at 2.76, 2 at 2.78 and 2 at 2.88 Å) and 4 Ti (2 at 2.82 and 2 at 3.05 Å) [anticuboctahedron]. Pd has 8 Ti (4 at 2.76, 2 at 2.78 and 2 at 2.88 Å) and 4 Pd (2 at 2.82 and 2 at 2.97 Å) [anticuboctahedron].", "Formation energy: −0.511 eV per atom, from hcp Ti (space group P6_3/mmc) and fcc Pd (space group Fm-3m, ferromagnetic in rVV10, unlike the real metal).", "Magnetism: no moments. No lower state came from starting with parallel or opposed spins. The first, coarse run had moments, which died in the relaxation.", "Band gap (rVV10): none, so it is a metal. The density of states at the Fermi level, averaged over about 0.1 eV, is 1.25 per eV per atom."]}, "run_times": {"this_calculation": ["VASP, rVV10 single point, 9 runs (light settings): from 27 s (4 atoms, 384 k-points) to 2.1 min (8 atoms, 192 k-points, spin-polarised) on 16 vCPUs, summing to 10 min.", "The learned potential PET-OMat, finite-difference Hessian to precondition DFT's relaxation, 3 runs (4 atoms): 8 to 9 s each on 4 vCPUs (AMD EPYC), summing to 26 s.", "VASP, rVV10 relaxation, 3 runs (4 atoms): from 2.6 min (320 k-points, spin-polarised, 3 steps) to 8.1 min (1,664 k-points, 4 steps) on 16 vCPUs, summing to 14 min.", "VASP, rVV10 single point with band energies (4 atoms, 672 k-points, bands at 307 k-points): 1.9 min on 16 vCPUs (Intel Xeon).", "Together these used 7.0 vCPU-hours."]}}